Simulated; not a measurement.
{"formula": "KY(TeO3)2", "space_group": "Pnma", "property": "relaxed structure and ground state", "method": {"name": "r²SCANh", "program": "dft", "in_general": "The crystal is relaxed with density functional theory in a plane-wave PAW code, using r²SCANh, a hybrid of r²SCAN with a tenth of exact exchange, with spin. DFT starts from a learned potential's guess (PET-MAD or PET-OMat) where that lies near the starting structure, and from the starting structure too where the guess goes far. A few collinear magnetic orders are tried wherever a moment survives, and the relaxation keeps the starting symmetry unless such an order lowers it. All this is at 0 K, for perfectly ordered crystals, without zero-point energy, spin–orbit coupling, a Hubbard U or long-range dispersion forces. Here r²SCAN relaxes each crystal first and searches its magnetic orders. r²SCANh then relaxes it again on a coarser k-mesh, and its energy is corrected to the usual mesh by the change that r²SCAN shows between the two. That leaves an error of about 2 meV per atom in an insulator, and up to 20 in a metal. Where both functionals give a crystal no moments and a gap of over 0.15 eV, and r²SCAN shows that the coarser mesh displaces its structure, that is corrected in the same way."}, "values": {"volume_Å3_per_atom": 17.53, "density_g_per_cm3": 4.54, "formation_energy_eV_per_atom": -2.032, "band_gap_eV": 4.18, "least_direct_gap_eV": 4.18, "magnetic_order": "none"}, "structure": {"cell": {"a": 13.616, "b": 5.998, "c": 8.586}, "sites": [["K", "4c", 0.1275, 0.25, 0.0013], ["Y", "4c", 0.4085, 0.25, 0.7886], ["Te", "4c", 0.1977, 0.25, 0.5063], ["Te", "4c", 0.4212, 0.25, 0.2206], ["O", "4c", 0.3313, 0.25, 0.5538], ["O", "4c", 0.479, 0.25, 0.0246], ["O", "8d", 0.0094, 0.514, 0.8062], ["O", "8d", 0.2008, 0.011, 0.3693]], "relaxed_in": "r²SCANh", "starting_structure": "a measured one from the Crystallography Open Database", "before_relaxation": {"space_group": "Pnma", "cell": {"a": 13.563, "b": 5.991, "c": 8.56}, "sites": [["K", "4c", 0.1296, 0.25, 0.0043], ["Y", "4c", 0.409, 0.25, 0.7878], ["Te", "4c", 0.197, 0.25, 0.5042], ["Te", "4c", 0.4202, 0.25, 0.2213], ["O", "4c", 0.3311, 0.25, 0.5528], ["O", "4c", 0.4783, 0.25, 0.0248], ["O", "8d", 0.0104, 0.5127, 0.8066], ["O", "8d", 0.2007, 0.0116, 0.3676]]}}, "measured": ["Measured at 298 K: a = 13.563 Å, b = 5.991 Å and c = 8.560 Å (Kim et al., Inorganic Chemistry, 2014; COD 4341954). The relaxed volume is 0.8% larger. In the measured cell, the relaxed fractional coordinates put every atom within 0.04 Å of its measured place."], "notes_on_the_results": {"notes": ["Relaxed KY(TeO₃)₂: space group Pnma, 40 atoms in the primitive cell, 17.53 Å³ per atom, 4.54 g/cm³", "Neighbours: K has 8 O at 2.81 to 3.08 Å [2 more O at 3.61 Å]. Y has 6 O (1 at 2.24, 2 at 2.25 and 3 at 2.27 Å) [YO₆ octahedron, angles 87 to 94°]. Te1 and Te2 have 3 O at 1.85 to 1.86 Å [TeO₃ trigonal pyramid]. O1 and O3 have 1 Te at 1.85 to 1.86 Å, 1 Y at 2.25 to 2.27 Å and 2 K at 2.81 to 3.08 Å. O2 has 1 Te at 1.86 Å and 1 Y at 2.24 Å. O4 has 1 Te at 1.85 Å, 1 Y at 2.27 Å and 1 K at 3.03 Å. The shortest K–Y distance is 3.88 Å.", "Formation energy: −2.032 eV per atom, from bcc K (space group Im-3m), hcp Y (space group P6_3/mmc, ferromagnetic in the lowest state that our search found in r²SCANh, unlike the real metal; the moments lower it by about 75 meV per atom), trigonal Te (space group P3_121) and O₂ molecules.", "Magnetism: no moments.", "r²SCAN had relaxed the crystal to 17.61 Å³ per atom.", "Band gap (r²SCANh): 4.18 eV, direct, at Γ. On this structure r²SCAN's gap is 3.49 eV, and direct."]}, "run_times": {"this_calculation": ["The learned potential PET-MAD, first guess at the structure, which DFT may not use (40 atoms): 13 s on 4 vCPUs (AMD EPYC).", "r²SCAN single point, 3 runs (40 atoms): from 12 s (18 k-points, spin-polarised) to 16 s (60 k-points) on 16 vCPUs, summing to 40 s.", "r²SCAN single point (40 atoms, 6 k-points): 17 s on 4 vCPUs (AMD EPYC).", "r²SCAN relaxation (40 atoms, 18 k-points, 7 steps): 14 s on 16 vCPUs (AMD EPYC).", "r²SCANh relaxation (40 atoms, 6 k-points, 5 steps): 2.1 min on 16 vCPUs (AMD EPYC).", "r²SCAN single point with band energies, 2 runs (40 atoms, 18 k-points): 10 s (bands at 7 k-points) and 28 s (bands at 80 k-points) on 16 vCPUs (AMD EPYC).", "r²SCANh single point (40 atoms, 8 k-points): 31 s on 16 vCPUs (AMD EPYC).", "Together these used 69 vCPU-minutes."]}}